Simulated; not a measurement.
{"formula": "Sr5Ge3", "space_group": "I4/mcm", "property": "Seebeck coefficient against doping and temperature", "of": {"carriers": "holes"}, "method": {"name": "Boltzmann equation at a constant relaxation time, on HSE06's bands with spin–orbit coupling, as our own script fitted them to its levels and r²SCAN's", "program": "The DFT code and BoltzTraP2 26.3.1", "known_error": "In our tests on five undoped semimetals at 300 K, it had the wrong sign in two, and missed the measured coefficients by 8 to 79 μV/K, while it gave another, Fe₂VAl, a false gap of about 1 eV. In later tests with the DFT code on ScAs and WSi₂, whose bands overlap by over 1 eV, it had the right signs, and missed their small coefficients by up to 7 μV/K. Our only test on a doped crystal whose bands overlap by over 0.1 eV in r²SCAN was Cu₃SbSe₄, which is really a semiconductor, and there it missed measured coefficients by up to 370 μV/K."}, "notes": ["BoltzTraP2 interpolated the bands from 351 k-points that symmetry leaves distinct, and misses further points near the edges by about 3 meV.", "Each mass is that of one parabolic band with as many holes and the same conductivity or Seebeck coefficient. Those are of the holes alone, and count the undoped crystal's own among them.", "The values without an axis are for grains of all orientations side by side.", "While one sign of carrier conducts, the coefficient depends on how the relaxation time changes with energy, and not on its length. The second set of values has scattering in proportion to the density of states, which in doped crystals missed measurements by more, nearly always falling short, and sometimes had the wrong sign. Among undoped semimetals it had the measured sign in CoSi, NbP, NbAs, TaAs and ScAs, but on r²SCAN's bands not in Fe₂VAl.", "Doping only moves the Fermi level in the static crystal's bands, which is crude at 10²¹ per cm³. Phonon drag and polarons are left out, and whether the crystal can be so doped or so heated isn't calculated."], "caution": "Some of these results are doubtful; see the notes after them.", "structure": {"cell": {"a": 8.159, "c": 15.805}, "sites": [["Sr", "4c", 0, 0, 0], ["Sr", "16l", 0.1797, 0.6797, 0.1393], ["Ge", "4a", 0, 0, 0.25], ["Ge", "8h", 0.387, 0.887, 0]], "relaxed_in": "r²SCAN", "starting_structure": "a measured one from the Crystallography Open Database"}, "values": {"net_doping_per_cm3": [1e+18, 1e+19, 1e+20, 1e+21], "seebeck_coefficient_microvolt_per_K": {"300 K": [37, 41, 58, 16], "600 K": [12, 14, 36, 49], "900 K": [-17, -15, -1, 56]}, "seebeck_coefficient_with_scattering_by_density_of_states_microvolt_per_K": {"300 K": [-74, -77, -80, -53], "600 K": [-29, -31, -48, -76], "900 K": [-26, -27, -34, -79]}, "seebeck_coefficient_by_axis_microvolt_per_K": {"a": {"300 K": [62, 65, 78, 11], "600 K": [26, 29, 53, 44], "900 K": [-13, -11, 5, 54]}, "c": {"300 K": [-35, -35, -35, 92], "600 K": [-37, -37, -32, 92], "900 K": [-33, -32, -24, 70]}}, "conductivity_over_relaxation_time_1e18_per_ohm_m_s": {"300 K": [11, 11, 14, 30], "600 K": [14, 14, 15, 26], "900 K": [18, 18, 18, 24]}, "conductivity_over_relaxation_time_by_axis_1e18_per_ohm_m_s": {"a": {"300 K": [13, 13, 17, 41], "600 K": [16, 17, 18, 34], "900 K": [22, 22, 22, 30]}, "c": {"300 K": [8.4, 8.3, 7.2, 6.2], "600 K": [9.9, 9.8, 9.0, 9.3], "900 K": [12, 12, 11, 12]}}, "undoped_seebeck_coefficient_microvolt_per_K": {"300 K": 37, "600 K": 11, "900 K": -17}, "undoped_seebeck_coefficient_with_scattering_by_density_of_states_microvolt_per_K": {"300 K": -74, "600 K": -29, "900 K": -26}, "undoped_seebeck_coefficient_by_axis_microvolt_per_K": {"a": {"300 K": 61, "600 K": 26, "900 K": -13}, "c": {"300 K": -35, "600 K": -37, "900 K": -33}}, "undoped_conductivity_over_relaxation_time_1e18_per_ohm_m_s": {"300 K": 11, "600 K": 14, "900 K": 18}, "undoped_conductivity_over_relaxation_time_by_axis_1e18_per_ohm_m_s": {"a": {"300 K": 13, "600 K": 16, "900 K": 22}, "c": {"300 K": 8.4, "600 K": 9.9, "900 K": 12}}, "undoped_carriers_of_each_sign_per_cm3": {"300 K": 7.3e+19, "600 K": 1.2e+20, "900 K": 2.2e+20}, "fermi_level_below_the_valence_band_top_eV": {"300 K": [0.02, 0.02, 0.04, 0.17], "600 K": [-0.02, -0.01, 0.01, 0.14], "900 K": [-0.05, -0.04, -0.02, 0.1]}, "conductivity_mass_in_electron_masses": {"300 K": [0.59, 0.59, 0.62, 1.0], "600 K": [0.81, 0.81, 0.84, 1.3], "900 K": [1.2, 1.2, 1.2, 1.7]}, "seebeck_mass_in_electron_masses": {"300 K": [1.8, 1.8, 1.7, 0.9], "600 K": [1.6, 1.6, 1.6, 1.4], "900 K": [1.6, 1.6, 1.6, 1.6]}, "highest_power_factor_over_relaxation_time_1e10_W_per_m_K2_s": {"300 K": 6.1, "600 K": 7.3, "900 K": 7.5}, "doping_at_that_power_factor_per_cm3": {"300 K": 3e+20, "600 K": 6e+20, "900 K": 1e+21}, "seebeck_coefficient_at_that_power_factor_microvolt_per_K": {"300 K": 58, "600 K": 58, "900 K": 56}, "overlap_of_these_bands_eV": 0.21}, "ground_state": {"method": "r²SCAN", "program": "dft", "energy_above_hull_meV_per_atom": 7, "magnetic_order": "none"}, "notes_on_the_results": {"notes": ["The bands are r²SCAN's, corrected by a fit to HSE06's own levels at 46 k-points. Near the edges the fit misses a point that is left out of it by about 12 meV, on average.", "The bands have an overlap of 0.21 eV, against an overlap of 0.27 eV in r²SCAN with spin–orbit coupling. A narrow gap or an overlap can change much with the method, and these results with it. HSE06 was made self-consistent on a thin k-mesh, which can widen a narrow gap by about 0.05 eV.", "Within 0.3 eV of their top, the valence bands have maxima at the zone-boundary point k = (0.5, 0.5, 0) (2 valleys), at the zone-boundary point k = (0.5, 0.5, 0.5) (2 valleys, 0.02 eV lower), at a point near k = (0.15, 0.02, 0) (4 valleys, 0.18 eV lower) and at the zone-boundary point k = (0.5, 0.5, 0) (2 valleys, 0.28 eV lower). Here k is in the reciprocal axes of the conventional cell. Valleys with a barrier of under 15 meV between them count as one.", "If the real crystal has a gap, even HSE06 may leave it too narrow or closed, since the structure was relaxed without one, which can move the bonds that set it.", "The undoped crystal's own electrons and holes change the coefficient by 10 μV/K or more up to 10²¹ per cm³ at 300 K, up to 10²¹ at 600 K and up to 10²¹ at 900 K, and the second set's often at heavier doping and lower temperature too. Those values, of which some even have their sign reversed, hang on the overlap, and on giving electrons and holes the same relaxation time.", "The undoped values hang on the overlap, and the coefficient above all on the assumption that electrons and holes have the same relaxation time. At 300 and 600 K the two sets disagree even in its sign, so the bands alone don't settle it.", "The highest power factor is sought among the dopings of 10¹⁷ to 10²¹ per cm³ that give the coefficient the carriers' own sign, and leave the Fermi level within 0.5 eV of the overlap. At 900 K it is still rising at one of those limits. At 300, 600 and 900 K its coefficient is under 100 μV/K in size, so the carriers' own conduction of heat would leave a poor thermoelectric."]}, "run_times": {"this_property": ["r²SCAN+SOC single point with band energies, 11 runs (16 atoms, 5×5×5 k-mesh): from 25 s (bands at 4 k-points) to 94 s (bands at 71 k-points) on 16 vCPUs (AMD EPYC), summing to 11 min.", "Gaussian-process model of a hybrid's correction to the bands, 4 runs: 2 to 3 s each on 4 vCPUs (AMD EPYC), summing to 10 s.", "HSE06+SOC single point with band energies, 4 runs (16 atoms, 2×2×2 k-mesh, light settings): from 88 s (bands at 12 k-points) to 1.8 min (bands at 9 k-points) on 32 vCPUs (AMD EPYC), summing to 6.3 min.", "BoltzTraP2, band interpolation and Boltzmann transport (16 atoms, 13 bands, 351 irreducible k-points): 5 s on 4 vCPUs (AMD EPYC).", "BoltzTraP2, band interpolation and search for valleys (16 atoms, 13 bands, 351 irreducible k-points): 4 s on 4 vCPUs (AMD EPYC).", "Together these used 6.4 vCPU-hours."]}}